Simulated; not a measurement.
{"formula": "HoB6", "space_group": "Pm-3m", "property": "Bader charges", "method": {"name": "r²SCAN, with Bader's analysis of the density", "program": "our DFT code", "known_error": "In our tests on ten compounds of lanthanides with 4f in the core, our DFT code's charge on the lanthanide was 0.03 to 0.08 e higher than VASP's, and no other element's differed by more."}, "notes": ["A Bader charge is not an oxidation state: in a salt it's usually smaller, and in an alloy it also counts how the atoms share the space.", "Our own script averages the atoms' charges, and gives any maximum of the density on a bond between two like atoms of a non-metal or metalloid to those atoms.", "Electrons between the atoms, as in an electride, count as an atom's unless the density has a maximum there.", "The remaining notes are on the crystal's structure and ground state.", "Ho is calculated as trivalent, with its 4f electrons held in the core, so their moment and levels are left out. Its PAW file is pslibrary's, regenerated with an added f projector that was set by agreement with VASP."], "structure": {"cell": {"a": 4.077}, "sites": [["Ho", "1a", 0, 0, 0], ["B", "6f", 0.1986, 0.5, 0.5]], "relaxed_in": "r²SCAN", "starting_structure": "a calculated one from the Materials Project"}, "values": {"mean_charges_e": {"Ho": 1.89, "B": -0.32}, "mean_basin_volumes_Å3": {"Ho": 15.7, "B": 8.7}}, "ground_state": {"method": "r²SCAN", "program": "our DFT code", "energy_above_hull_meV_per_atom": 40, "magnetic_order_without_4f_moments": "none"}, "run_times": {"this_property": ["Our DFT code, r²SCAN single point with Bader charges (7 atoms, 1,372 k-points): 11 s on 4 vCPUs (AMD EPYC)."]}}